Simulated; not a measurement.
{"formula": "TeSe", "space_group": "P1", "property": "orbital make-up of the electronic states", "method": {"name": "r²SCAN+rVV10, with Löwdin's projections of the states", "program": "our DFT code", "known_error": "In our tests on 61 crystals, our DFT code and VASP agreed within 0.05 eV on a centre and 1 point on a share nine times in ten, but another choice of orbitals often changes a share by 10 to 60% of itself, and typically moves a centre by 0.1 eV, or by 0.3 for an early metal's d and 0.7 for a metal's p."}, "notes": ["Our DFT code projects the states on free atoms' orbitals, made orthogonal by Löwdin's method, and our own script averages over energy, so counts and shares are approximate.", "A shell's centre is the mean energy of the middle 80% of its filled states, over all its element's atoms, and its marks are the means around their 10% and 90% points. Its count includes its share of the bonds, so a formally empty shell has one too.", "Energies are from the valence-band top, and states are counted down to −17 eV. A shell may have gaps between its marks, so its centre is a mean and needn't be a level. Weight in a distant band can pull a mark far out, and the centre too.", "The shares of the highest filled and the lowest empty state are means over any states that are degenerate with them. Those within 0.3 eV can differ, since a flatter band nearby can outweigh that state.", "The rest of the states lies in shells that aren't named, such as most elements' outer s, or in no orbital, as between the atoms.", "These states are calculated without spin–orbit coupling, which would split Se 4p and Te 5p.", "The remaining notes are on the crystal's structure and ground state.", "Without spin–orbit coupling, a narrow gap in r²SCAN+rVV10 of a compound of Sb, Te, Hg or Tl can be too wide as well as too narrow.", "With spin–orbit coupling a gap in r²SCAN+rVV10 is usually too narrow, so it needn't be nearer the real one than the gap without."], "structure": {"cell": {"a": 4.314, "b": 4.361, "c": 10.987, "alpha": 89.07, "beta": 89.46, "gamma": 61.11}, "sites": [["Te", "1a", 0, 0, 0], ["Te", "1a", 0.0043, 0.9924, 0.5149], ["Te", "1a", 0.7362, 0.7229, 0.336], ["Se", "1a", 0.5047, 0.2229, 0.1666], ["Se", "1a", 0.504, 0.23, 0.6816], ["Se", "1a", 0.734, 0.7725, 0.8357]], "relaxed_in": "r²SCAN+rVV10", "starting_structure": "a calculated one from the Materials Project"}, "values": {"filled_shells": {"Te 5s": {"electrons_per_atom": 1.9, "centre_eV": -11.18, "lower_mark_eV": -13.9, "upper_mark_eV": -6.1}, "Te 5p": {"electrons_per_atom": 3.9, "centre_eV": -3.06, "lower_mark_eV": -6.9, "upper_mark_eV": -0.8}, "Se 4p": {"electrons_per_atom": 4.2, "centre_eV": -3.3, "lower_mark_eV": -6.8, "upper_mark_eV": -1.0}}, "shares_within_0.3_eV_of_the_valence_band_top_percent": {"Se 4p": 47, "Te 5p": 45, "Te 5s": 4, "the rest": 4}, "shares_within_0.3_eV_of_the_conduction_band_bottom_percent": {"Te 5p": 53, "Se 4p": 34, "Te 5s": 3, "the rest": 10}, "shares_of_the_highest_filled_state_percent": {"Te 5p": 58, "Se 4p": 35, "Te 5s": 3, "the rest": 5}, "shares_of_the_lowest_empty_state_percent": {"Te 5p": 49, "Se 4p": 36, "Te 5s": 5, "the rest": 10}}, "ground_state": {"method": "r²SCAN+rVV10", "program": "our DFT code", "energy_above_hull_meV_per_atom": 2, "magnetic_order": "none"}, "run_times": {"this_property": ["Our DFT code, r²SCAN+rVV10 single point with density of states (6 atoms, 192 k-points, 1,125-point k-mesh for the density of states): 1.7 min on 16 vCPUs (AMD EPYC)."]}}